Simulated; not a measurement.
{"formula": "(HBr)2(Se2Br2)", "space_group": "P1", "property": "electric field gradients and quadrupole couplings", "method": {"name": "r²SCAN+rVV10", "program": "dft", "known_error": "In our tests on 74 crystals, 83 quadrupole couplings of various elements lay typically 10% from the measured ones, and within 25% four times in five, though small ones can be far off."}, "notes": ["The gradients are for atoms at rest. Vzz is the tensor's principal value of largest size. A coupling is the size of eQVzz/h, for the isotope's tabulated quadrupole moment Q (Stone, IAEA, INDC(NDS)-0833, 2021). A site's number counts its element's sites in the structure's order.", "Our tests had no ²H."], "caution": "The crystal's structure or ground state is in some doubt; see the notes after the results.", "structure": {"cell": {"a": 3.943, "b": 6.884, "c": 8.857, "alpha": 89.83, "beta": 104.92, "gamma": 103.53}, "sites": [["H", "1a", 0, 0, 0], ["H", "1a", 0.45, 0.2505, 0.9012], ["Se", "1a", 0.3667, 0.7579, 0.3001], ["Se", "1a", 0.8952, 0.5024, 0.3245], ["Br", "1a", 0.0318, 0.9544, 0.8457], ["Br", "1a", 0.7261, 0.4372, 0.9473], ["Br", "1a", 0.9487, 0.4793, 0.5946], ["Br", "1a", 1.1277, 0.0635, 0.2797]], "relaxed_in": "r²SCAN+rVV10", "starting_structure": "a calculated one from the Alexandria database"}, "values": {"sites": {"H1": {"Vzz_1e21_V_per_m2": 1.7, "asymmetry": 0.02, "isotope": "2H", "quadrupole_coupling_size_MHz": 0.117, "highest_NQR_line_MHz": 0.088}, "H2": {"Vzz_1e21_V_per_m2": 1.56, "asymmetry": 0.03, "isotope": "2H", "quadrupole_coupling_size_MHz": 0.107, "highest_NQR_line_MHz": 0.081}, "Se1": {"Vzz_1e21_V_per_m2": -74.4, "asymmetry": 0.36}, "Se2": {"Vzz_1e21_V_per_m2": -49.2, "asymmetry": 0.68}, "Br1": {"Vzz_1e21_V_per_m2": 61.3, "asymmetry": 0.19, "Vzz_axis": "towards a neighbouring H", "isotope": "79Br", "quadrupole_coupling_size_MHz": 457, "highest_NQR_line_MHz": 230}, "Br2": {"Vzz_1e21_V_per_m2": 57.0, "asymmetry": 0.21, "Vzz_axis": "towards a neighbouring H", "isotope": "79Br", "quadrupole_coupling_size_MHz": 426, "highest_NQR_line_MHz": 215}, "Br3": {"Vzz_1e21_V_per_m2": 77.3, "asymmetry": 0.09, "Vzz_axis": "towards a neighbouring Se", "isotope": "79Br", "quadrupole_coupling_size_MHz": 577, "highest_NQR_line_MHz": 289}, "Br4": {"Vzz_1e21_V_per_m2": 56.2, "asymmetry": 0.08, "Vzz_axis": "towards a neighbouring Se", "isotope": "79Br", "quadrupole_coupling_size_MHz": 420, "highest_NQR_line_MHz": 210}}}, "ground_state": {"method": "r²SCAN+rVV10", "program": "dft", "energy_above_hull_meV_per_atom": 28, "magnetic_order": "none"}, "notes_on_the_results": {"notes": ["By Löwdin's projections, Br1's p orbital along the axis of Vzz holds 1.33 electrons, and the two across it 1.94 each on average; Br2's p orbital along the axis of Vzz holds 1.35 electrons, and the two across it 1.95 each on average; Br3's p orbital along the axis of Vzz holds 1.24 electrons, and the two across it 1.96 each on average. These counts move charge from anions to cations, so they compare only between sites with like neighbours, and to about 0.03 electron. In our tests such counts followed large changes of a gradient, but not always those of about 10%.", "The remaining notes are on the crystal's structure and ground state.", "The crystal's relaxation moved far from the starting structure.", "In our tests on crystals of molecules, so narrow a gap in r²SCAN+rVV10 was typically 25 to 40% narrower than HSE06's, which may itself be too narrow."]}, "run_times": {"this_property": ["r²SCAN+rVV10 single point with electric field gradients (8 atoms, 192 k-points): 14 s on 16 vCPUs (Intel Xeon).", "r²SCAN+rVV10 single point (8 atoms, 192 k-points): 13 s on 16 vCPUs (Intel Xeon).", "Together these used 7.2 vCPU-minutes."]}}